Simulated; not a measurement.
{"formula": "LaZnAl2Si", "space_group": "I4mm", "property": "relaxed structure and formation energy", "method": {"name": "r²SCAN", "program": "dft", "known_error": "On alloys and other crystals with few anions or none in our tests, it missed measured formation enthalpies by 0.05 eV per atom and volumes by 1.5% on average. Its competing phases and elements may have used any of our builds. Put on one zero, their energies agreed within 0.13 meV per atom in nine of ten, but about one magnetic run in fifty ended in another state."}, "notes": ["A learned potential took the relaxation's first steps, and DFT finished it. No distortion of lower symmetry was looked for, except any that an order of spins or orbitals brings, so the crystal may be unstable against one.", "The hull is built from a list of measured and predicted phases of these elements, in the same method. Most of those were relaxed by a learned potential and then loosely by DFT, which in a few left the potential's cell as it was.", "The states at the Fermi level are averaged over about 0.1 eV.", "The formation energy is relative to double hcp La, hcp Zn, fcc Al and diamond Si.", "Our list of phases has no other structure of this formula, so none was compared."], "structure": {"cell": {"a": 4.258, "c": 10.693}, "sites": [["La", "2a", 0, 0, 0], ["Zn", "2a", 0, 0, 0.3777], ["Al", "4b", 0, 0.5, 0.2474], ["Si", "2a", 0, 0, 0.6068]], "relaxed_in": "r²SCAN", "before_relaxation": {"source": "a guess, made by putting other elements into another crystal's structure, and relaxing or resizing it with learned potentials", "space_group": "I4mm", "cell": {"a": 4.253, "c": 10.572}, "sites": [["La", "2a", 0, 0, 0], ["Zn", "2a", 0, 0, 0.371], ["Al", "4b", 0, 0.5, 0.2465], ["Si", "2a", 0, 0, 0.6036]]}}, "values": {"formation_energy_eV_per_atom": -0.48, "energy_above_hull_meV_per_atom": 3, "cohesive_energy_eV_per_atom": 3.93, "band_gap_eV": 0.0, "states_at_fermi_level_per_eV_per_atom": 0.48, "unenhanced_sommerfeld_coefficient_mJ_per_K2_per_mol_of_atoms": 1.14, "density_g_per_cm3": 4.9, "volume_Å3_per_atom": 19.39, "magnetic_order": "none", "dimensions_of_bonding": 3, "is_polar": true, "nearest_neighbours_Å": {"Zn–Si": 2.45, "Zn–Al": 2.54, "La–Si": 3.22}, "neighbours": {"La": "4 Si at 3.22 Å, 4 Zn at 3.28 Å and 8 Al (4 at 3.40 and 4 at 3.44 Å)", "Zn": "1 Si at 2.45 Å, 4 Al at 2.54 Å and 4 La at 3.28 Å", "Al": "2 Zn at 2.54 Å, 2 Si at 2.61 Å, 4 Al at 3.01 Å and 4 La (2 at 3.40 and 2 at 3.44 Å) [distorted cuboctahedron]", "Si": "1 Zn at 2.45 Å, 4 Al at 2.61 Å and 4 La at 3.22 Å"}, "lowest_mixture_of_other_formulas": [{"formula": "LaAl2Si2", "space_group": "P-3m1", "share_of_atoms": 0.5, "formation_energy_eV_per_atom": -0.459, "structure_is_from": "the Materials Project"}, {"formula": "LaZn2Al2", "space_group": "I4/mmm", "share_of_atoms": 0.5, "formation_energy_eV_per_atom": -0.507, "structure_is_from": "the Materials Project"}], "energy_above_that_mixture_meV_per_atom": 3}, "notes_on_the_results": {"notes": ["The relaxed crystal is itself among the listed phases, one built by analogy with a form of LaPtAl₂Si.", "No lower state came from starting with parallel or opposed spins."]}, "run_times": {"relaxation_and_ground_state": ["The learned potential PET-MAD, first guess at the structure, which DFT may not use (5 atoms): 15 s on 4 vCPUs (AMD EPYC).", "r²SCAN single point, 10 runs: from 5 s (5 atoms, 400 k-points, light settings) to 14 s (10 atoms, 200 k-points, spin-polarised, light settings) on 4 vCPUs (AMD EPYC), summing to 86 s.", "r²SCAN single point (10 atoms, 288 k-points, spin-polarised, light settings): 12 s on 16 vCPUs (AMD EPYC).", "r²SCAN relaxation, 2 runs (5 atoms): 16 s (864 k-points, 5 steps) and 17 s (400 k-points, 9 steps) on 4 vCPUs (AMD EPYC).", "r²SCAN single point with band energies (5 atoms, 512 k-points, bands at 187 k-points): 11 s on 4 vCPUs (AMD EPYC).", "Together these used 13 vCPU-minutes."]}}